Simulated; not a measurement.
{"formula": "LaYCu2O2Te2", "space_group": "P4mm", "property": "infrared spectrum", "method": {"name": "r²SCAN, from the harmonic vibrations at Γ and the Born charges", "program": "dft", "known_error": "In our tests of r²SCAN on 200 measured infrared and Raman lines of 41 crystals, half of the frequencies were within 1.6% and nine in ten within 7%, soft ones worst, but no intensity was compared with a measurement."}, "notes": ["By symmetry, the optical modes are 2B1, seen in Raman spectra alone; and 5A1 + 7E, seen in both Raman and infrared spectra.", "Only a few kinds of bond are examined in naming a mode's motion, so it may also stretch others.", "The lines are at their harmonic, transverse frequencies. Stability away from Γ wasn't calculated. Intensities are areas, averaged over directions and for a mole of the formula as it's written. A relative one has the largest as 100, and is null where symmetry forbids the line. Brackets give the direction of the field that is absorbed. Only the main shares of the kinetic energy are given.", "The values leave out spin–orbit coupling.", "The remaining notes are on the crystal's structure and ground state.", "r²SCAN puts Cu's and Ag's filled d levels too high, so such a compound's gap is typically 0.6 to 1.1 eV too narrow, and can close.", "With spin–orbit coupling a gap in r²SCAN is usually too narrow, so it needn't be nearer the real one than the gap without."], "caution": "Some of these results are doubtful; see the notes after them.", "structure": {"cell": {"a": 4.079, "c": 9.401}, "sites": [["La", "1a", 0, 0, 0], ["Y", "1b", 0.5, 0.5, 0.24], ["Cu", "2c", 0.5, 0, 0.6211], ["O", "2c", 0.5, 0, 0.1323], ["Te", "1a", 0, 0, 0.4416], ["Te", "1b", 0.5, 0.5, 0.7997]], "relaxed_in": "r²SCAN", "starting_structure": "a calculated one from the Open Quantum Materials Database"}, "values": {"infrared_active_lines": 12, "strongest_line_cm-1": 309, "its_intensity_km_per_mol": 3010, "total_intensity_km_per_mol": 5741, "highest_polar_longitudinal_frequency_cm-1": 527, "lines": [{"frequency_cm-1": 34, "symmetry": "E (⊥ c)", "relative_intensity": 0, "raman_active": true, "kinetic_energy": "Cu 53%, Te 43%"}, {"frequency_cm-1": 61, "symmetry": "E (⊥ c)", "relative_intensity": 2, "raman_active": true, "kinetic_energy": "Cu 33%, Y 24%, La 24%"}, {"frequency_cm-1": 85, "symmetry": "A1 (∥ c)", "relative_intensity": 3, "raman_active": true, "kinetic_energy": "La 33%, Y 22%, Te 21%"}, {"frequency_cm-1": 108, "symmetry": "B1", "relative_intensity": null, "raman_active": true, "kinetic_energy": "Cu 100%"}, {"frequency_cm-1": 115, "symmetry": "E (⊥ c)", "relative_intensity": 10, "raman_active": true, "kinetic_energy": "Cu 51%, Te 46%"}, {"frequency_cm-1": 131, "symmetry": "E (⊥ c)", "relative_intensity": 0, "raman_active": true, "kinetic_energy": "Te 34%, Cu 34%, Y 20%"}, {"frequency_cm-1": 141, "symmetry": "A1 (∥ c)", "relative_intensity": 0, "raman_active": true, "kinetic_energy": "Te 97%"}, {"frequency_cm-1": 142, "symmetry": "E (⊥ c)", "relative_intensity": 0, "raman_active": true, "kinetic_energy": "La 36%, Y 31%, Te 24%"}, {"frequency_cm-1": 147, "symmetry": "A1 (∥ c)", "relative_intensity": 6, "raman_active": true, "kinetic_energy": "Cu 60%, Te 39%"}, {"frequency_cm-1": 203, "symmetry": "A1 (∥ c)", "relative_intensity": 0, "raman_active": true, "kinetic_energy": "Y 56%, La 41%"}, {"frequency_cm-1": 309, "symmetry": "E (⊥ c)", "relative_intensity": 100, "raman_active": true, "kinetic_energy": "O 89%", "motion": "stretches Y–O and La–O"}, {"frequency_cm-1": 318, "symmetry": "B1", "relative_intensity": null, "raman_active": true, "kinetic_energy": "O 100%"}, {"frequency_cm-1": 425, "symmetry": "A1 (∥ c)", "relative_intensity": 70, "raman_active": true, "kinetic_energy": "O 90%", "motion": "stretches La–O and Y–O"}, {"frequency_cm-1": 443, "symmetry": "E (⊥ c)", "relative_intensity": 0, "raman_active": true, "kinetic_energy": "O 100%", "motion": "stretches La–O and Y–O"}]}, "ground_state": {"method": "r²SCAN", "program": "dft", "energy_above_hull_meV_per_atom": 38, "magnetic_order": "none"}, "notes_on_the_results": {"notes": ["The Born charges, as means over directions and each element's atoms, are 4.74 for La, 4.71 for Y, 0.83 for Cu, −3.39 for O and −2.16 for Te.", "In this method a strain lowers the structure's energy, so it is mechanically unstable, and these values are for it undistorted."]}, "run_times": {"this_property": ["r²SCAN DFPT Γ-point phonons, permittivity and Born charges with their ground state (8 atoms, 100 k-points, further k-points of its own for the field's response): 36 s on 16 vCPUs (AMD EPYC)."]}}